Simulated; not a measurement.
{"formula": "Mg(BH4)2", "space_group": "P4_2nm", "property": "relaxed structure and formation energy", "method": {"name": "r²SCAN", "program": "dft", "known_error": "On compounds other than oxides and halides in our tests, it missed measured formation enthalpies by 0.06 eV per atom and volumes by 1.6% on average. Its competing phases and elements may have used any of our builds. Put on one zero, their energies agreed within 0.13 meV per atom in nine of ten, but about one magnetic run in fifty ended in another state."}, "notes": ["The hull is built from a list of measured and predicted phases of these elements, in the same method. Most of those were relaxed by a learned potential and then loosely by DFT, which in a few left the potential's cell as it was.", "The formation energy leaves out zero-point energy, which matters with so much hydrogen.", "A label such as H1 counts that element's sites, in the structure's order.", "Through its 8 H, Mg shares edges with 4 B. Through its 4 H, B shares edges with 2 Mg.", "The formation energy is relative to hcp Mg, α-rhombohedral B and H₂ molecules.", "The gap in r²SCAN is typically 20 to 30% too narrow, by our tests."], "structure": {"cell": {"a": 5.79, "c": 5.61}, "sites": [["Mg", "2a", 0, 0, 0], ["B", "4c", 0.2358, 0.2358, 0.2617], ["H", "4c", 0.2253, 0.2253, 0.4759], ["H", "4c", 0.3751, 0.3751, 0.185], ["H", "8d", 0.0476, 0.2986, 0.1888]], "relaxed_in": "r²SCAN", "before_relaxation": {"source": "a calculated one from the Materials Project", "space_group": "P4_2nm", "cell": {"a": 5.649, "c": 6.041}, "sites": [["Mg", "2a", 0, 0, 0], ["B", "4c", 0.2394, 0.2394, 0.2556], ["H", "4c", 0.2335, 0.2335, 0.4558], ["H", "4c", 0.3796, 0.3796, 0.1763], ["H", "8d", 0.0403, 0.3004, 0.1967]]}}, "values": {"formation_energy_eV_per_atom": -0.222, "energy_above_hull_meV_per_atom": 31, "cohesive_energy_eV_per_atom": 3.2, "band_gap_eV": 5.86, "gap_is_direct": true, "least_direct_gap_eV": 5.86, "density_g_per_cm3": 0.95, "volume_Å3_per_atom": 8.55, "magnetic_order": "none", "dimensions_of_bonding": 3, "is_polar": true, "nearest_neighbours_Å": {"B–H": 1.2, "Mg–H": 2.04}, "neighbours": {"Mg": "8 H (2 at 2.04, 4 at 2.05 and 2 at 2.25 Å)", "B": "4 H (1 at 1.20 and 3 at 1.22 Å)", "H1": "1 B at 1.20 Å and 1 Mg at 2.25 Å", "H2": "1 B at 1.22 Å and 1 Mg at 2.04 Å", "H3": "1 B at 1.22 Å and 1 Mg at 2.05 Å"}, "shortest_distances_of_other_pairs_Å": {"Mg–B": 2.43}, "lowest_mixture_of_other_formulas": [{"formula": "Mg4(B2H6)(BH4)6", "space_group": "P1", "share_of_atoms": 0.955, "formation_energy_eV_per_atom": -0.233, "structure_is_from": "the Materials Project"}, {"formula": "H2", "share_of_atoms": 0.045}], "energy_above_that_mixture_meV_per_atom": 1}, "measured": ["Measured: density 0.987 g/cm³ (δ)."], "notes_on_the_results": {"notes": ["DFT reaches this structure both by itself and after a learned potential has taken the relaxation's first steps. No distortion of lower symmetry was looked for, except any that an order of spins or orbitals brings, so the crystal may be unstable against one.", "The crystal lies 31 meV per atom above another structure of this formula, one from the Materials Project in space group I-4m2. That structure has a formation energy of −0.252 eV per atom and 15.0 Å³ per atom, and is listed with 22 atoms in its primitive cell. On its own mesh of k-points, that structure's gap is 7.4 eV in r²SCAN.", "No moments survive from a start with parallel spins.", "The band gap is direct, at Γ."]}, "run_times": {"relaxation_and_ground_state": ["r²SCAN single point, 3 runs (22 atoms): from 9 s (48 k-points, spin-polarised) to 13 s (200 k-points) on 4 vCPUs (AMD EPYC), summing to 35 s.", "r²SCAN relaxation, 3 runs (22 atoms): from 7 s (36 k-points, 2 steps) to 14 s (36 k-points, 7 steps) on 4 vCPUs (AMD EPYC), summing to 34 s.", "r²SCAN single point with band energies (22 atoms, 48 k-points, bands at 54 k-points): 5 s on 16 vCPUs (AMD EPYC).", "r²SCAN single point with band energies (22 atoms, 48 k-points, bands at 3 k-points): 9 s on 4 vCPUs (AMD EPYC).", "Together these used 6.5 vCPU-minutes."]}}